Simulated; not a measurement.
{"formula": "Sn(IO3)4", "space_group": "P-1", "property": "point defect", "of": {"defect": "N on O's site", "site": ["O", "2i", 0.2143, 0.0563, 0.2]}, "method": {"name": "HSE06 supercell at one k-point, with the atoms held where r²SCAN+rVV10 left them after a search in PBEsol, and corrected for its size", "program": "VASP 6.6.1, with our DFT code for the band gap and the permittivities, and pydefect 0.10.1 for the correction"}, "notes": ["The remaining notes are on the crystal's structure and ground state.", "The gap in r²SCAN+rVV10 is typically 20 to 30% too narrow, by our tests."], "caution": "Some of these results are doubtful; see the notes after them.", "structure": {"cell": {"a": 5.054, "b": 6.196, "c": 8.338, "alpha": 88.43, "beta": 88.81, "gamma": 89.26}, "sites": [["Sn", "1a", 0, 0, 0], ["I", "2i", 0.0142, 0.2946, 0.6544], ["I", "2i", 0.4969, 0.2293, 0.2598], ["O", "2i", 0.1435, 0.2515, 0.8605], ["O", "2i", 0.1585, 0.563, 0.6209], ["O", "2i", 0.2143, 0.0563, 0.2], ["O", "2i", 0.2672, 0.1377, 0.5533], ["O", "2i", 0.3057, 0.7996, 0.9261], ["O", "2i", 0.3479, 0.4818, 0.2094]], "relaxed_in": "r²SCAN+rVV10", "starting_structure": "a measured one from the Crystallography Open Database"}, "values": {"host_band_gap_eV": 4.21, "stable_charges": null, "transition_levels": [{"charges": "+3/0", "above_valence_band_eV": null, "below_conduction_band_eV": null}, {"charges": "0/-1", "above_valence_band_eV": 1.87, "below_conduction_band_eV": 2.33}]}, "ground_state": {"method": "r²SCAN+rVV10", "program": "our DFT code", "energy_above_hull_meV_per_atom": 4, "magnetic_order": "none"}, "notes_on_the_results": {"notes": ["Charges from +3 to −1 were calculated, in a supercell of 68 atoms whose images lie 10.3 Å apart. There, at one mean-value k-point, away from Γ, VASP relaxed 19 defect structures with PBEsol, and then, with r²SCAN+rVV10, the best at each charge that the defect held. A relaxation stops, often at its first step in the second functional, once it is predicted to gain under 4 meV more in the first or 8 meV in the second, and that gain is counted. One that runs out of steps may have up to 50 meV left. The size correction (after Kumagai and Oba) uses a static permittivity of 8.3 to 13.5 by axis. Of three sites it is on the one that is lowest at a charge of −1, by 0.19 and 0.43 eV in PBEsol. Its other charges were started only there, and on another site its levels may differ. Of the six sites that O has, only three were calculated.", "VASP then ran HSE06 on six of the defect's structures and on the perfect cell, with the atoms held. Those are the states that were stable in r²SCAN or might become so, and the hybrid hasn't tested any other charge. The valence-band top is the perfect cell's highest level, moved by r²SCAN's step from its k-point to the true top, and the gap of 4.2 eV is HSE06's by our DFT code. These values leave out spin–orbit coupling, which narrows the ground state's gap by 0.04 eV.", "The study in r²SCAN has these doubts. The closed shell at a charge of +1 came out unstable beside a stable open one, from whose structure it wasn't started. So a lower form or spin of it may have been missed, and its energy and levels aren't settled. The hybrid ran only on its structures, so a level beside a charge of +1 isn't settled here either.", "As the Fermi level rises through the gap, the defect's charge seems to go from +3 to 0, then −1. (+3/0) isn't settled, and came out 1.51 eV above the valence-band top and 2.70 eV below the conduction-band bottom. It takes more than one electron at once (negative U), and there the charge +2 lies 0.14 eV higher and +1 lies 0.37 eV higher. (0/−1) lies 1.87 eV above the valence-band top and 2.33 eV below the conduction-band bottom.", "Counting from the valence-band top, the study from r²SCAN+rVV10's energies, in the same gap, has (+3/+2) at 1.40 eV; (+2/0) at 1.48 eV; (0/−1) at 1.70 eV. Not all of that study's levels are settled.", "At a charge of −1, it has 1 I at 1.86 Å and 1 Sn at 2.03 Å, where O had 1 I at 1.88 Å and 1 Sn at 2.05 Å. At a charge of 0, with one unpaired electron and 88% of the atoms' spin on one O and one N, it has 1 O at 1.23 Å and 1 Sn at 2.17 Å, where O had 1 I at 1.88 Å and 1 Sn at 2.05 Å (of which 1 I is now 2.13 Å away), and lies 1.2 Å off the site, and one O atom has moved 1.1 Å off its site. At a charge of +3, it has 2 O at 1.22 to 1.34 Å, where O had 1 I at 1.88 Å and 1 Sn at 2.05 Å (of which 1 Sn is now 2.27 Å away and 1 I is now 3.14 Å away), and lies 2.0 Å off the site, and one O atom has moved 1.5 Å towards the defect's site.", "At a charge of +3, HSE06 leaves a force of 2.2 eV/Å, net of any in the perfect cell, on an atom, so that state might gain up to some tenths of an eV by relaxing.", "No charge more positive than +3 was calculated, though it may reach one, so a level may be missing. At a charge of +3 it has moved so far that it is really an interstitial beside a vacancy. Only the nearest neighbours are listed, so longer bonds may be left out.", "HSE06 often makes so wide a gap too narrow, by a few tenths of an eV or, in the widest, by over 2 eV, so levels may lie further from one edge or both than is given, and one just inside the true gap may be missed."], "on_the_method": {"known_error": "Only two deep acceptors' levels were checked, which were 0.06 and 0.13 eV deeper than measured."}}, "run_times": {"this_property": ["Our DFT code, r²SCAN single point (17 atoms, 36 k-points): 15 s on 4 vCPUs (AMD EPYC).", "Our DFT code, r²SCAN single point (17 atoms, 144 k-points): 12 s on 16 vCPUs (AMD EPYC).", "Our DFT code, r²SCAN single point with band energies, 3 runs (17 atoms, 36 k-points): from 8 s (bands at 30 k-points) to 17 s (bands at 131 k-points) on 16 vCPUs (AMD EPYC), summing to 35 s.", "Our DFT code, HSE06 single point with band energies (17 atoms, 24 k-points, bands at 5 k-points): 77 s on 16 vCPUs (AMD EPYC).", "Our DFT code, r²SCAN single point with band energies (17 atoms, 72 k-points, bands at 4 k-points): 8 s on 16 vCPUs (AMD EPYC).", "Our DFT code, r²SCAN DFPT Γ-point phonons, permittivity and Born charges with their ground state (17 atoms, 36 k-points, further k-points of its own for the field's response): 36 s on 16 vCPUs (AMD EPYC).", "pydefect, finite-size charge corrections, 35 runs: 2 to 3 s each on 4 vCPUs, summing to 78 s.", "Its runs, timed or not, include those on the perfect crystal, and the semilocal search for the defect's structures."]}}